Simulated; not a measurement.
{"material": "rutile TiO₂ with 3 Hf for Ti in 8 formula units, with its cations in a quasi-random order, stress-free", "wanted": "its permittivity, soft modes and gap, as a capacitor's dielectric", "series": ["rutile TiO₂ with 3 M for Ti in 8 formula units, with its cations in a quasi-random order, stress-free: M changes", "rutile TiO₂ with n times 1 Hf for Ti, with its cations in a quasi-random order, stress-free: the share changes"], "method": "Plane-wave PAW DFT in VASP 6.6.1 (a patched build, r10), at 0 K and without spin, in a neutral periodic cell, Ti₅Hf₃O₁₆. It has a cutoff of 600 eV, mostly the GW potentials, a correction for Pulay stress, and 16 k-points, moved a quarter of a step off Γ. Its cations' order is the one in that cell whose pair correlations are nearest to a random alloy's. The learned potential PET-MAD searched for distortions from 34 shaken starts, and PBEsol relaxed its lowest minimum. As the cell repeats, its added Hf atoms form endless rows of sites under 4.7 Å apart. Each functional relaxed the atoms and the lattice itself, and went on downhill wherever a vibration at Γ was unstable, alone or with a strain, whose stiffness was taken from the learned potential. So only distortions with this cell's period were tried. Force constants are by central differences: along all 69 directions in PBEsol, and along the soft and polar ones (11 in r²SCAN+rVV10 and 11 in the LDA) in the others, with PBEsol's between the rest. Optical permittivities and Born charges are by perturbation theory, which VASP doesn't have for meta-GGAs. So each permittivity that is labelled r²SCAN+rVV10 has that functional's structure and forces, but PBEsol's optical part and Born charges on that structure. For fields of 1 MV/cm, the atoms are relaxed at fixed strain under the field's forces on their zero-field Born charges, with the symmetry that the field leaves. Gaps are on a finer mesh through Γ. A hybrid's is for the r²SCAN+rVV10 structure, as PBEsol's gap there plus the hybrid's change from it on a coarse mesh. The dielectric-dependent hybrid is PBE0 with its share of exact exchange set to 1 over PBEsol's mean optical permittivity there.", "definitions": "Permittivities are relative and at fixed strain, for one domain with classical ions at 0 K, and have no part from moving walls, hopping defects or carriers. a, b and c are the conventional axes of the ideal rutile structure, as this cell deforms them. Where it shears them, values along a, b and c are along the three perpendicular directions that lie nearest to them. A mean is a third of the trace. A numerical range is for every force constant being 0.1 eV/Å² stiffer or softer, and a permittivity is given as over a value where a direction that carries a dipole is too flat to resolve. The permittivity between two fields is the change in electric displacement over the change in field, each applied to the relaxed cell. An axis's soft mode is the lowest transverse vibration that gives at least a tenth of the ions' permittivity along it, or else the one that gives most. Where several give about a tenth, a slight change in the forces can change which that is. A negative frequency is an imaginary one. A polar distortion is one that allows a polarisation which the ions on their ideal sites wouldn't, and may be only a dopant's off-centring. Shifts are from the nearest ideal sites, less the anions' mean shift. Their polarisation has no part from the electrons, and includes that of the atoms that move around a dopant or vacancy, which isn't ferroelectricity. Space groups hold within 0.012 Å, and coordinations are Hoppe's effective ones. A cell's framework is the bonds of the cations on Ti's sites, up to 1.3 times each one's mean length. The cell counts as its phase while it keeps most of the ideal framework's bonds, gains few others, and keeps roughly its shape, so it may be tilted, distorted, or rebuilt around a dopant.", "known_errors": ["Against measurements, where the first method is judged by marks that were set beforehand. In these checks alone, a cell with any polar distortion counts as having a 1/ε of 0, since none of the measured crystals is ferroelectric.", "1/ε of rutile, anatase, SnO₂ and GeO₂ at room temperature, in r²SCAN+rVV10, PBEsol and the LDA: 7 values are off by a mean 27%, 31% and 21%, or with signs −23%, −31% and −19% (mark 20%). That misses.", "1/ε of rutile, titanates and BaZrO₃ under 50 K, in r²SCAN+rVV10, PBEsol and the LDA: 6 values are off by a mean 32%, 49% and 31%, or with signs −27%, −49% and −2.7% (mark 20%). That misses.", "1/ε between undoped oxides or their axes, in r²SCAN+rVV10, PBEsol and the LDA: 20 changes are off by 23%, 24% and 26% of their mean size (mark 50%); the sign is right in 20, 20 and 20 of 20 (mark 80%). That passes. Scored again afterwards, with each polar cell's own permittivity: 20 changes are off by 24%, 26% and 26% of their mean size; the sign is right in 20, 19 and 20 of 20.", "1/ε with doping or alloying, in rutile, perovskites and MgO, where Al in rutile has only a sign, in r²SCAN+rVV10, PBEsol and the LDA: 7 changes are off by 132%, 122% and 136% of their mean size (mark 50%); the sign is right in 8, 5 and 7 of 10 (mark 80%). That misses. Scored again afterwards, with each polar cell's own permittivity: 7 changes are off by 62%, 72% and 63% of their mean size; the sign is right in 8, 6 and 7 of 10.", "SrTiO₃'s permittivity between ±1 MV/cm at room temperature, from a fit that is probably extrapolated, and which of two directions in rutile a field lowers more, in r²SCAN+rVV10, PBEsol and the LDA: 1 value is off by 39%, 54% and 17%, or with signs 39%, 54% and 17% (mark 30%); the sign is right in 1, 1 and 1 of 1 (mark 100%). That misses.", "Undoped oxides' soft modes at room temperature, in r²SCAN+rVV10, PBEsol and the LDA: 11 values are off by a mean 17%, 27% and 15%, or with signs −14%, −27% and −9% (mark 15%). That misses.", "Undoped oxides' lattice constants at room temperature, in r²SCAN+rVV10, PBEsol and the LDA: 12 values are off by a mean 0.2%, 0.3% and 1.2%, or with signs −0.2%, −0.3% and −1.2% (mark 0.5%). That passes.", "Undoped oxides' optical permittivity, which for the first method is PBEsol's on its structure, in r²SCAN+rVV10, PBEsol and the LDA: 7 values are off by a mean 15%, 16% and 15%, or with signs 15%, 16% and 15% (mark 10%). That misses.", "Undoped oxides' gaps, mostly optical ones, in HSE06, the dielectric-dependent hybrid, r²SCAN+rVV10, PBEsol and the LDA: 18 values are off by a mean 8%, 6%, 29%, 42% and 40%, or with signs −2.6%, 3.0%, −29%, −42% and −40% (mark 10%); 11 changes are off by 38%, 20%, 38%, 48% and 43% of their mean size (mark 50%); the sign is right in 10, 11, 10, 9 and 10 of 11 (mark 80%). That passes.", "Undoped rutile TiO₂ is much too soft here. Its permittivity in r²SCAN+rVV10 is about 270 along a and 440 along c, against a measured 90 and 167 at room temperature, and 115 and 251 at 4 K (Samara and Peercy). So it probably turns polar too readily with strain or dopants. In PBEsol even the stress-free crystal distorts, by its vibration at (½, ½, ¼), which the real one doesn't.", "A ferroelectric cell's permittivity is that of one frozen domain. So a dopant or strain that makes it more polar can lower it here, and yet raise it at room temperature, by bringing the Curie point nearer. No such permittivity has a check against measurements.", "A finer k-mesh moved a soft mode's force constant by up to 0.1 eV/Å² in rutile, anatase and SrTiO₃, which is about 3% of a permittivity of 100, and 30% of one of 1,000. Equivalent axes can differ by as much. Four cases were repeated whole on finer meshes, which moved their gaps by under 1%.", "In the first 63 repeats in Quantum ESPRESSO, with other potentials, PBEsol's 1/ε differed by a median 3%. Soft crystals differed more: KTaO₃'s permittivity was about 330 here and 2,500 there, and BaO's 109 and 75.", "A doped cell is one arrangement, and not an average over them. So the arrangement, and the cell's shape, can decide the sign of a change, and of a trend with the share.", "The learned potential slightly favours polar forms. Of the first 135 cells that were searched again from another seed, two ended lower, by 1 and 4 meV per formula unit. "], "doubts": ["Some of these results are doubtful; see the notes after them."], "static_permittivity_along_a_b_c": {"r²SCAN+rVV10": [58.5, 58.5, 77.7], "PBEsol": [62.4, 62.4, 85.4], "LDA": [58.6, 58.6, 77.0]}, "mean_static_permittivity": {"r²SCAN+rVV10": 64.9, "PBEsol": 70.1, "LDA": 64.7}, "principal_static_permittivities": {"r²SCAN+rVV10": [41.5, 75.4, 77.7], "PBEsol": [39.2, 85.4, 85.7], "LDA": [44.9, 72.2, 77.0]}, "optical_permittivity_along_a_b_c": {"PBEsol on the r²SCAN+rVV10 structure": [5.95, 5.95, 7.02], "PBEsol": [5.88, 5.88, 6.97], "LDA": [6.02, 6.02, 7.08]}, "along c (the most polarisable axis in PBEsol)": {"static_permittivity's_numerical_range": {"r²SCAN+rVV10": [75.9, 79.6], "PBEsol": [83.1, 88.0], "LDA": [75.3, 78.8]}, "permittivity_between_fields_of_±1_MV_per_cm": {"r²SCAN+rVV10": 77.5, "PBEsol": 85.3, "LDA": 77.1}, "polarisation_gained_in_each_field_uC_per_cm2": {"r²SCAN+rVV10": [6.77, 6.77], "PBEsol": [7.46, 7.46], "LDA": [6.74, 6.74]}, "energy_stored_in_each_field_J_per_cm3": {"r²SCAN+rVV10": [3.38, 3.38], "PBEsol": [3.72, 3.72], "LDA": [3.37, 3.37]}}, "soft_mode_along_a_b_c_per_cm": {"r²SCAN+rVV10": [169, 169, 98], "PBEsol": [157, 157, 93], "LDA": [171, 171, 97]}, "its_share_of_the_ions'_permittivity": {"r²SCAN+rVV10": [0.54, 0.54, 0.17], "PBEsol": [0.6, 0.6, 0.19], "LDA": [0.47, 0.47, 0.14]}, "the_cell's_lowest_and_highest_optical_vibration_per_cm": {"PBEsol": [38, 809]}, "gap_eV": {"r²SCAN+rVV10": 2.72, "PBEsol": 2.35, "LDA": 2.31, "HSE06": 3.92, "dielectric-dependent hybrid": 3.8}, "dielectric-dependent_hybrid's_share_of_exact_exchange": 0.159, "space_group": {"r²SCAN+rVV10": "Imm2, with a polar distortion", "PBEsol": "Imm2, with a polar distortion", "LDA": "Imm2, with a polar distortion"}, "a_b_c_A": {"r²SCAN+rVV10": [4.692, 4.692, 3.053], "PBEsol": [4.703, 4.703, 3.044], "LDA": [4.658, 4.658, 3.024]}, "angles_deg": {"r²SCAN+rVV10": [90.0, 90.0, 89.2], "PBEsol": [90.0, 90.0, 89.0], "LDA": [90.0, 90.0, 89.3]}, "volume_per_formula_unit_A3": {"r²SCAN+rVV10": 33.59, "PBEsol": 33.66, "LDA": 32.8}, "mean_polar_shift_of_Ti_along_a_b_c_A": {"r²SCAN+rVV10": [0.087, 0.087, 0.0], "PBEsol": [0.098, 0.098, 0.0], "LDA": [0.08, 0.08, 0.0]}, "polarisation_of_the_ions'_shifts_by_formal_charges_uC_per_cm2": {"r²SCAN+rVV10": 13.6, "PBEsol": 15.2, "LDA": 12.1}, "what_explains_them_in_r²SCAN+rVV10": {"by_element": {"Ti": {"mean_bond_A": 1.954, "shortest_bond_A": 1.869, "coordination": 5.6, "largest_shift_A": 0.19, "mean_PBEsol_born_charge_along_a_b_c_e": [5.65, 5.65, 7.04]}, "Hf": {"mean_bond_A": 2.065, "shortest_bond_A": 2.049, "coordination": 6.0, "largest_shift_A": 0.06, "mean_PBEsol_born_charge_along_a_b_c_e": [5.7, 5.7, 6.76]}, "O": {"largest_shift_A": 0.13, "mean_PBEsol_born_charge_along_a_b_c_e": [-2.84, -2.84, -3.47]}}, "framework's_bonds": {"ideal": 48, "lost": 0, "new": 0}, "valence_edge": {"over_the_mean_potential_at_the_oxygen_cores_eV": 122.55, "elements'_shares": {"O": 0.99}}, "conduction_edge": {"over_the_mean_potential_at_the_oxygen_cores_eV": 125.27, "elements'_shares": {"Ti": 0.88, "Hf": 0.07, "O": 0.05}}}, "changes": {"from": "rutile TiO₂, stress-free", "1000 over the mean static permittivity": {"r²SCAN+rVV10": 12.3, "PBEsol": 12.2, "LDA": 11.4, "methods_agree_on_the_sign": "yes"}, "the permittivity between fields of ±1 MV/cm along the most polarisable axis": {"r²SCAN+rVV10": -226.5, "PBEsol": -329.7, "LDA": -194.9, "methods_agree_on_the_sign": "yes"}, "the gap, in eV": {"r²SCAN+rVV10": 0.51, "PBEsol": 0.48, "LDA": 0.47, "HSE06": 0.52, "dielectric-dependent hybrid": 0.8, "methods_agree_on_the_sign": "yes"}}, "r²SCAN+rVV10_structure": {"cell_A": [[4.726, 4.726, 0.0], [4.658, -4.658, 0.0], [-4.692, -0.034, -6.105]], "fractional_positions": {"Ti": "0.3971 0.8750 0.7500; 0.1294 0.6270 0.2540; 0.6254 0.1230 0.2460; 0.0213 0.9974 0.9947; 0.7765 0.7526 0.5053", "Hf": "0.8655 0.3750 0.7500; 0.2406 0.2448 0.4896; 0.5010 0.5052 0.0104", "O": "0.3712 0.1715 0.7500; 0.3712 0.5785 0.7500; 0.0530 0.7495 0.4991; 0.4365 0.7503 0.5006; 0.1117 0.3141 0.2286; 0.1117 0.9145 0.2286; 0.1949 0.5067 0.0135; 0.8748 0.0622 0.7500; 0.8748 0.6878 0.7500; 0.5451 0.2423 0.4845; 0.9314 0.2433 0.4865; 0.6331 0.4359 0.2714; 0.3040 0.0005 0.0009; 0.6858 0.9997 0.9994; 0.6331 0.8355 0.2714; 0.8106 0.5077 0.0155"}}, "notes_on_the_results": {"doubts": ["In r²SCAN+rVV10, PBEsol and the LDA the cell is polar, so its permittivity may be a frozen ferroelectric's, and far from that at room temperature."]}, "run_times": ["a search with the learned potential PET-MAD, 5 runs (24 atoms): 58 to 77 s each on 16 vCPUs (AMD EPYC, Intel Xeon).", "PBEsol relaxation in VASP, 11 runs (24 atoms): 59 to 366 s each on 16 vCPUs (AMD EPYC, Intel Xeon).", "PBEsol forces on displaced atoms in VASP, 7 runs (24 atoms): 943 to 1,951 s each on 16 vCPUs (AMD EPYC, Intel Xeon).", "r²SCAN+rVV10 relaxation in VASP, 5 runs (24 atoms): 367 to 1,218 s each on 16 vCPUs (AMD EPYC, Intel Xeon).", "PBEsol permittivity and Born charges by perturbation theory in VASP, 3 runs (24 atoms): 710 to 2,039 s each on 16 vCPUs (AMD EPYC, Intel Xeon).", "r²SCAN+rVV10 forces on displaced atoms in VASP, 8 runs (24 atoms): 466 to 1,558 s each on 16 vCPUs (AMD EPYC).", "r²SCAN+rVV10 relaxation under constant forces in VASP (24 atoms): 1,088 s on 16 vCPUs (AMD EPYC).", "r²SCAN+rVV10 levels on a fine mesh in VASP (24 atoms): 423 s on 16 vCPUs (Intel Xeon).", "PBEsol relaxation under constant forces in VASP (24 atoms): 452 s on 16 vCPUs (AMD EPYC).", "PBEsol levels on a fine mesh in VASP, 6 runs (24 atoms): 162 to 538 s each on 16 vCPUs (AMD EPYC, Intel Xeon).", "LDA relaxation in VASP, 5 runs (24 atoms): 126 to 1,130 s each on 16 vCPUs (AMD EPYC).", "LDA forces on displaced atoms in VASP, 3 runs (24 atoms): 193 to 847 s each on 16 vCPUs (AMD EPYC).", "LDA permittivity and Born charges by perturbation theory in VASP (24 atoms): 1,189 s on 16 vCPUs (AMD EPYC).", "LDA relaxation under constant forces in VASP (24 atoms): 279 s on 16 vCPUs (AMD EPYC).", "LDA levels on a fine mesh in VASP (24 atoms): 173 s on 16 vCPUs (Intel Xeon).", "HSE06 single point in VASP, 5 runs (24 atoms): 700 to 941 s each on 32 vCPUs (AMD EPYC, Intel Xeon).", "dielectric-dependent hybrid single point in VASP (24 atoms): 1,063 s on 32 vCPUs (AMD EPYC)."]}